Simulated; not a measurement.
{"material": "amorphous Ge₄₄Sb₂₀S₃₆", "nominal_atomic_percent": {"Ge": 44.0, "S": 36.0, "Sb": 20.0}, "how_its_cells_were_made": "A learned potential (a NEP) cooled 6 melts of about 100 atoms (starting temperature 1200 K) at 0.7 K/ps, under 0.3 GPa, and another, PET-MAD, annealed them. VASP, in r²SCAN+rVV10 without spin, then relaxed each glass's atoms and volume at 0 K. The melts were cooled under a load, which was chosen to bring six trial glasses near their measured densities. So fast a quench leaves more disorder than a real glass has, and the composition may really crystallise or unmix.", "cells": 6, "density": {"method": "The volume that VASP's r²SCAN+rVV10 gave after the learned potential's quench.", "known_error": "It was about 4% under the measured density in 32 chalcogenide glasses and films.", "g_per_cm3": 4.43}, "thermal_conductivity": {"method": "Calculated by the harmonic theory of Allen and Feldman, in r²SCAN+rVV10 without spin, by our plane-wave PAW DFT code. That relaxed each cell's atoms again at its volume, to 0.003 eV/Å, and found its force constants by perturbation theory, at 300 eV and Γ. They were interpolated to 4×4×4 wavevectors, with the long-ranged forces of the Born charges. Those forces are left out in cells 1, 2, 3, 4 and 5, and the levels there are smeared by 0.05 eV. A mode's diffusivity sums its couplings to the others by the heat flux, and we gave that sum's delta function a Gaussian's standard deviation of 0.49 to 0.5 meV, which is four spacings of the lower half of the modes. The modes have Bose–Einstein statistics, and the structure is frozen at every temperature. Anharmonicity, the long free paths of sound waves, any electrons' heat and a film's interfaces are left out.", "known_error": "It usually reads low, and it failed its check on changes. For about 35 chalcogenide glasses and films at room temperature, it gave a median of about 0.75 of the measured value, and 0.6 to 1.15 for eight in ten. Most bulk selenides read about 0.7, as did Ge₂Sb₂Te₅, the best-measured film, while one laboratory's films and two Te-rich glasses mostly read high. It followed the changes among bulk Ge–Ga–Se glasses, but among like tellurides it did worse than assuming none. Other temperatures are unchecked, and many such glasses soften or crystallise below 600 K.", "numerical_tests": "In tests on about ten chalcogenide cells, another k-point moved the value at 300 K by up to 4%, and the recommended 500 eV by about 1% at most. Leaving out the Born charges' forces lowered it by 2 to 6%. VASP's force constants, with our own sum, gave 7% more in one cell. Twice the atoms moved GeSe₂'s by −1 ± 3%.", "at_300_k_w_per_m_k": 0.21, "its_standard_error_over_the_cells": 0.003, "by_cell_at_300_k_w_per_m_k": {"1": 0.199, "2": 0.208, "3": 0.212, "4": 0.215, "5": 0.205, "6": 0.22}, "thermal_diffusivity_at_300_k_mm2_per_s": 0.139, "by_temperature_w_per_m_k": {"100 K": 0.181, "150 K": 0.197, "200 K": 0.204, "250 K": 0.208, "300 K": 0.21, "400 K": 0.212, "500 K": 0.213, "600 K": 0.214}, "notes_on_the_results": {"cautions": ["Cell 1: Its response to a field was very uneven, or off by over 10% by the program's estimate, so it was run again without the field.", "Cell 2: Its response to a field was very uneven, or off by over 10% by the program's estimate, so it was run again without the field."]}}, "minimum_thermal_conductivity": {"method": "Cahill and Pohl's formula, for comparison, with the speeds of sound from Voigt's averages of VASP's r²SCAN+rVV10 elastic constants. For those a learned potential proposed how the ions follow a strain.", "known_error": "It reads high. For about 35 chalcogenides, the value at 300 K was a median 1.3 times the measured one, and 1.1 to 2.1 for eight in ten. Such cells' Young's moduli average about 14% under the measured ones, so the speeds are probably a little low.", "longitudinal_and_transverse_speeds_km_per_s": [3.31, 1.89], "at_300_k_w_per_m_k": 0.44, "at_high_temperature_w_per_m_k": 0.46}, "thermodynamics": {"method": "Our harmonic sums over the same r²SCAN+rVV10 modes of our DFT code, at constant volume.", "known_error": "They weren't checked against measurements. They leave out anharmonicity, expansion, the glass transition and the configurational entropy.", "heat_capacity_j_per_g_k": {"100 K": 0.229, "150 K": 0.285, "200 K": 0.314, "250 K": 0.331, "300 K": 0.341, "400 K": 0.352, "500 K": 0.358, "600 K": 0.361}, "vibrational_entropy_at_300_k_j_per_k_and_mole_of_atoms": 35.9, "zero_point_energy_mev_per_atom": 32.3}, "vibrations": {"method": "Our sums over the same harmonic r²SCAN+rVV10 modes and Allen–Feldman diffusivities of our DFT code, with the cells pooled. A participation ratio is 1 where all atoms share a mode's energy equally.", "known_error": "They weren't checked against measurements. In four cells of various glasses, VASP's wavenumbers agreed within about 5 cm⁻¹ (root mean square). So small a cell describes the lowest band poorly, and overstates a localised mode's participation ratio.", "columns": ["per cent of the modes", "their mean diffusivity in mm²/s", "per cent of the conductivity at 300 K", "their mean participation ratio at Γ", "per cent of the infrared intensity at Γ, by the Born charges of cell 6"], "by_wavenumber_per_cm": {"0 to 50": [9.1, 0.424, 29.8, 0.36, 3.3], "50 to 100": [22.2, 0.23, 39.2, 0.45, 6.0], "100 to 150": [18.5, 0.131, 18.2, 0.36, 10.6], "150 to 200": [13.4, 0.062, 6.1, 0.24, 8.1], "200 to 250": [10.9, 0.034, 2.6, 0.13, 10.7], "250 to 300": [8.8, 0.028, 1.6, 0.1, 10.5], "300 to 350": [9.9, 0.027, 1.7, 0.09, 30.6], "350 to 400": [6.8, 0.019, 0.8, 0.07, 18.2], "400 to 450": [0.4, 0.001, 0.0, 0.02, 2.0]}}, "run_times": ["r²SCAN+rVV10 relaxation, perturbation theory with a field and Allen–Feldman sums in our DFT code, 3 runs (100 atoms): 715 to 790 s each on 16 vCPUs (AMD EPYC).", "r²SCAN+rVV10 relaxation, perturbation theory and Allen–Feldman sums in our DFT code, 5 runs (100 atoms): 554 to 767 s each on 16 vCPUs (AMD EPYC, Intel Xeon)."]}